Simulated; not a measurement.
{"property": "capture of carriers at a defect's level", "host": "monoclinic HfO₂", "formula": "HfO2", "space_group": "P2_1/c", "defect": "Ta on a site of Hf next to an interstitial N", "symbol": "Ta_Hf–N_i", "level": "(+3/+2)", "series": ["Capture at the levels of Ta_Hf–N_i in monoclinic HfO₂", "Capture at the (+3/+2) level of Ta_Hf in monoclinic HfO₂, alone and with a neighbouring defect", "Capture at the (+3/+2) level of N_i in monoclinic HfO₂, alone and with a neighbouring defect"], "method": "Every value is calculated by DFT, and not measured, in our plane-wave PAW DFT code. Each is under its method's name: the screened hybrid HSE06; DD-r²SCAN, which is r²SCAN with a share of 1/ε∞ = 0.22 of unscreened exact exchange; the middle-range hybrid HISS; or plain r²SCAN, whose gap is too narrow. The cell has 144 sites, on r²SCAN's lattice, with one mean-value k-point and smooth cutoffs centred on 510 eV (HSE06 and HISS) and 540 eV (DD-r²SCAN and r²SCAN). Each charge's start came from a search of many sites, shapes and spins in r²SCAN and HSE06, on an earlier build. HSE06 relaxed those starts. To find two states that a downhill path joins, one charge's structure is then given the other charge and relaxed. Each method relaxed both states at those spins, and followed each along the line through the minima, with closed shells kept unpolarised. Lower electronic states were searched for at both minima's structures, and not at the other points. The points take a looser SCF tolerance than the default, which moved a test's energy by under 0.2 meV. Where the carrier leaves its orbital on the defect, the difference of the two curves is extended as a straight line. Levels have Kumagai and Oba's correction (Phys. Rev. B 89, 195205), and count from that method's own band edges. The ions beyond the cell are added, as a second vibration that a point charge displaces, to the relaxation energies, Huang–Rhys factors, light, barriers and cross-sections. Cross-sections follow Alkauskas, Yan and Van de Walle (Phys. Rev. B 90, 075202), on each method's anharmonic curves. All take HSE06's electron–phonon coupling with the bands within 26 meV of the edge, uncorrected for the cell's charge, and a point charge's Sommerfeld factor at HSE06's harmonic mean mass. That analysis is by our own code. There is no spin–orbit coupling, dispersion term, vibrational entropy or narrowing of the gap by vibrations.", "lab_check": {"result": "This kind missed most of the marks that were set before it was compared with measurements. Only its levels passed. The figures are HSE06's, mostly for Si, Ge and GaN, and no gate oxide or silicon nitride was checked.", "levels": "Passed in HSE06 and DD-r²SCAN, and missed in the other two. 55 of 57 were found, and missed by 0.13 eV on average (10% of the gap), and by up to 0.67. DD-r²SCAN's missed by 0.13, HISS's by 0.18 and r²SCAN's by 0.28. Differences within a host missed by 0.14 eV, which is 90% of their mean size, though those over 0.2 eV had the right sign in 93% of pairs. The only three in oxides (Ga₂O₃ and ZnO) were all about 0.4 eV too shallow (34 to 71% of their depth). HSE06's gaps of GaN and AlN are 8% too narrow, and the other hybrids' 5 to 16% too wide. Oxides' gaps may be further off.", "relaxation_energies": "Missed. 20 were too large by 0.17 eV on average (53% of the measured mean), as an offset and not a factor, and the other hybrids' were larger still. In GaN about 0.07 eV of that comes from how the measured ones are defined. Changes within a host were good to 28%, and those over 0.1 eV had the right sign in 96% of pairs. Ten phonon energies were 37% too low, largely as they leave out the ions beyond the cell.", "light": "Missed. All 16 energies were too low, by 0.45 eV on average (17%; DD-r²SCAN's missed by 12% and HISS's by 11%) and by up to 1.3 in ZnO, though changes over 0.2 eV within a host all had the right sign. Ten widths in GaN were within 11% on average, but their order was unreliable.", "cross_sections": "Missed badly. 30 of 44 got a value. The 16 that release under three times their relaxation energy were off by a median factor of 10, and by up to 10⁵. The other 14 were off by a median factor of about 6,000, and by up to 10¹⁰ or more, nearly all too low, as were all 7 at attractive centres.", "barriers": "Missed. The cross-sections' own had a value for only 11, which missed by 0.02 eV on average, or as much as their size. Of the 16 classical barriers on the curves, 8 were under 0.1 eV, and the rest were 0.12 to 2.3 eV. So a high barrier or a small cross-section here doesn't show that the real capture is slow."}, "known_error": "A random sample, of 69 levels of 25 defects, was repeated in HSE06 in a cell about twice as large, at one k-point. In gaps over 2 eV the levels moved by 0.3% of the gap on average, the relaxation energies by 1.5% of their mean and the barriers by 5% of theirs. In narrower gaps those were 1.3%, 7% and 27%, the last mostly in a few cases. Cross-sections typically moved under twofold, but at worst by over 10⁵ (in Ge). By the later, fuller set of those repeats, about one in nine distances between the minima, and one in seven Huang–Rhys factors, moved by 10% or more. Searching 26 crossings in all coordinates changed their barriers by about 20% of their mean, and lowered 5 by over 0.1 eV. In a small cell, VASP's HSE06 repeated 172 sums of the two relaxation energies to 0.3% of their mean in the wider gaps, and to 0.5% in the narrower. In one more it ended in another electronic state, and was 55% higher. A barrier that rests on an extended curve is rough. Searching 61 defects again, with three times the random moves, found a lower state at 7 of their 183 stable charges (4%).", "definitions": "Q is the mass-weighted distance along the straight line from the higher charge's minimum (x = 0) to the lower's (x = 1). A charge's relaxation energy is its energy at the other's structure above its own minimum. Its phonon energy is from the cell's curvature along Q about that minimum, and its Huang–Rhys factor counts the phonons in its relaxation. A barrier on the curves is the least classical energy at which the two states meet, with the carrier at its band's edge. Tunnelling or a crossing off the line can make a real activation energy far lower, and a repulsive centre's field adds to it. Marcus's is (released − λ)²/4λ, for the mean relaxation energy λ, where the two are within twofold. A capture is inverted if it releases more than the final charge's relaxation energy. Light's energies are vertical ones, between the level and that band's edge. They're given where they lie in the gap and both charges keep the carrier on the defect, and don't show that it glows. A width is at half height, for a Gaussian. It takes one vibration along the line for all those in the cell, and so is narrower than they would give wherever soft and stiff ones both take part. A cross-section is for direct capture by many phonons alone, into one final structure, and is the coefficient over √(3kT/m), with the density-of-states mass. It leaves out capture through excited or hydrogen-like states, other vibrations, Auger capture and light, so a real one can be far larger. The carrier is taken to be in its band, though many oxides trap holes by themselves. A host's atom between the sites, with an empty site beside it, has sometimes just swung aside by about 1 Å, with its bonds whole. A small v is a vacancy.", "notes_with_values_in_HSE06_unless_they_name_another_method": ["In this host HSE06 traps a hole with no defect, about 0.11 eV from its band's edge. So a defect binds one only by as much as its level is deeper than that.", "Some of these results are doubtful; see the notes after them."], "band_gap_eV": {"HSE06": 5.72, "DD-r²SCAN": 6.58, "HISS": 6.58, "r²SCAN": 4.59}, "level_above_valence_band_eV": {"HSE06": 1.81, "DD-r²SCAN": 2.29, "HISS": 2.43, "r²SCAN": 0.98}, "distance_between_the_minima_u½Å": {"HSE06": 3.6, "DD-r²SCAN": 3.58, "HISS": 3.62, "r²SCAN": 3.52}, "longest_move_of_an_atom_Å": {"HSE06": 0.42, "DD-r²SCAN": 0.43, "HISS": 0.42, "r²SCAN": 0.43}, "part_of_each_relaxation_energy_from_ions_beyond_the_cell_eV": 0.28, "states": [{"charge": 3, "net_spin_μB": 1, "structure_in_HSE06": "One Ta lies on a 7-fold site of Hf, with 7 O at 1.96 to 2.25 Å and 1 N at 2.35 Å. One N lies between the sites, with 2 O at 1.33 to 1.35 Å, 1 Ta at 2.35 Å and 3 Hf at 2.61 to 2.94 Å. Those two atoms are 2.35 Å apart.", "relaxation_is_a_rough_one_from_an_extended_curve_in": "r²SCAN", "relaxation_energy_eV": {"HSE06": 1.82, "DD-r²SCAN": 1.92, "HISS": 2.02, "r²SCAN": 1.68}, "phonon_energy_meV": {"HSE06": 30, "DD-r²SCAN": 31, "HISS": 32, "r²SCAN": 29}, "Huang_Rhys_factor": {"HSE06": 55.0, "DD-r²SCAN": 56.0, "HISS": 58.0, "r²SCAN": 52.0}}, {"charge": 2, "net_spin_μB": 0, "structure_in_HSE06": "One Ta lies on a 7-fold site of Hf, with 7 O at 1.95 to 2.29 Å and 1 N at 2.39 Å. One N lies between the sites, with 2 O at 1.43 to 1.47 Å, 1 Hf at 2.17 Å and 1 Ta at 2.39 Å. Those two atoms are 2.39 Å apart.", "relaxation_energy_eV": {"HSE06": 2.03, "DD-r²SCAN": 2.09, "HISS": 2.08, "r²SCAN": 2.0}, "phonon_energy_meV": {"HSE06": 48, "DD-r²SCAN": 49, "HISS": 49, "r²SCAN": 47}, "Huang_Rhys_factor": {"HSE06": 40.0, "DD-r²SCAN": 40.0, "HISS": 40.0, "r²SCAN": 40.0}}], "electron_capture": {"reaction": "Ta_Hf–N_i(+3) + e⁻ → Ta_Hf–N_i(+2)", "centre": "attractive", "energy_released_eV": {"HSE06": 3.91, "DD-r²SCAN": 4.29, "HISS": 4.14, "r²SCAN": 3.61}, "barrier_on_the_curves_eV": {"HSE06": "not found, as the level stops moving", "DD-r²SCAN": "not found, as the level stops moving", "HISS": "not found, as the level stops moving", "r²SCAN": "not found, as the level stops moving"}, "Marcus's_barrier_eV": {"HSE06": 0.51, "DD-r²SCAN": 0.65, "HISS": 0.53, "r²SCAN": 0.42}, "emitted_light_eV": {"HSE06": 1.87, "DD-r²SCAN": 2.19, "HISS": 2.06, "r²SCAN": 1.6}, "its_width_at_0_K_eV": {"HSE06": 0.43, "DD-r²SCAN": 0.44, "HISS": 0.43, "r²SCAN": 0.45}, "absorbed_light_that_frees_the_carrier_eV": {"DD-r²SCAN": 6.21, "HISS": 6.17}, "no_cross_section": "The curves give none."}, "hole_capture": {"reaction": "Ta_Hf–N_i(+2) + h⁺ → Ta_Hf–N_i(+3)", "centre": "repulsive", "energy_released_eV": {"HSE06": 1.81, "DD-r²SCAN": 2.29, "HISS": 2.43, "r²SCAN": 0.98}, "barrier_rests_on_an_extended_curve_in": "r²SCAN", "barrier_on_the_curves_eV": {"HSE06": 0.0, "DD-r²SCAN": 0.03, "HISS": 0.03}, "Marcus's_barrier_eV": {"HSE06": 0.0, "DD-r²SCAN": 0.01, "HISS": 0.02, "r²SCAN": 0.1}, "emitted_light_eV": {"DD-r²SCAN": 0.37, "HISS": 0.41}, "absorbed_light_that_frees_the_carrier_eV": {"HSE06": 3.85, "DD-r²SCAN": 4.39, "HISS": 4.51, "r²SCAN": 2.98}, "doubts_on_the_cross_section": "A point charge overstates the repulsion of so heavy or weakly screened a carrier.", "direct_multiphonon_cross_section_at_300_K_cm²": {"HSE06": 3.1e-19, "DD-r²SCAN": 1.5e-19, "HISS": 1.4e-19, "r²SCAN": 1e-20}, "its_range_among_the_hybrids_in_decades": 0.3, "in_HSE06": {"coupling_eV_per_u½Å": 0.033, "coupling_taken_at": "Ta_Hf–N_i(+3)", "Sommerfeld_factor_at_300_K": 6.9e-06, "coefficient_at_300_K_cm³_per_s": 2.1e-12, "cross_section_cm²": {"150 K": 9.5e-21, "450 K": 1.5e-18}, "its_activation_energy_near_300_K_eV": 0.11}}, "agreement_between_methods": {"the_level_lies": {"in the gap's lower half": "HSE06, DD-r²SCAN, HISS and r²SCAN"}, "the_electron's_capture_is": {"inverted": "HSE06, DD-r²SCAN, HISS and r²SCAN"}, "the_hole's_capture_is": {"not inverted": "HSE06 and r²SCAN", "inverted": "DD-r²SCAN and HISS"}, "range_of_λ_among_the_hybrids_as_percent_of_its_mean": 6}, "atoms_in_HSE06": {"orbital_that_takes_the_carrier": "By Löwdin's projections at x = 0.5 and one k-point, which can make like atoms differ, it has 55% on N1 (mostly p), 13% on O1 (mostly p), 11% on O2 (mostly p) and 6% on Hf1 (mostly d), and 1% on the half of the atoms that is furthest from the defect.", "bonds_and_near_distances_that_change_most_Å_from_+3_to_+2": ["Hf1–N1 2.608 → 2.173", "Hf3–N1 3.248 → 2.991", "Hf2–N1 2.939 → 3.137", "Hf4–O1 2.470 → 2.305", "O1–N1 1.335 → 1.465", "Hf2–O2 2.264 → 2.135"], "columns": "atom | place at x = 0, in Å from the defect's middle | move to x = 1, in Å | moments at x = 0 and 1, in μB | Bader charges likewise", "nearest_atoms": ["Ta1 | 0.60 0.20 -0.99 | -0.06 -0.02 0.04 | 0.00 0.00 | 3.12 3.10", "N1 | -0.60 -0.20 0.99 | -0.40 0.02 -0.15 | 0.58 0.00 | 0.22 -0.16", "O1 | -0.92 0.67 1.95 | 0.11 -0.05 0.10 | 0.16 0.00 | -0.86 -0.98", "O2 | -1.24 -1.36 1.23 | 0.01 -0.16 0.04 | 0.13 0.00 | -0.88 -0.95", "O3 | -0.41 1.79 -0.47 | 0.00 0.01 0.01 | 0.01 0.00 | -1.30 -1.30", "O4 | -0.97 -0.92 -1.34 | 0.02 -0.07 -0.05 | 0.01 0.00 | -1.30 -1.29", "O5 | -0.05 0.80 -2.86 | -0.02 0.00 0.02 | 0.00 0.00 | -1.32 -1.32", "O6 | 1.38 -1.30 0.28 | -0.04 0.02 0.03 | 0.02 0.00 | -1.36 -1.37", "O7 | 2.17 1.26 -1.94 | -0.02 -0.01 0.02 | 0.00 0.00 | -1.38 -1.38", "O8 | 1.75 1.20 0.57 | -0.01 -0.01 0.02 | 0.00 0.00 | -1.38 -1.38", "O9 | 1.72 -1.30 -2.24 | 0.00 -0.02 0.01 | 0.00 0.00 | -1.39 -1.39", "Hf1 | -2.96 -0.21 2.10 | 0.14 0.05 -0.08 | 0.01 0.00 | 2.75 2.72", "O10 | 0.89 -1.36 2.96 | 0.04 -0.02 0.02 | 0.00 0.00 | -1.40 -1.40", "Hf2 | 0.38 -2.91 1.58 | -0.01 0.01 0.01 | 0.01 0.00 | 2.75 2.76", "Hf3 | -2.25 -2.46 -0.67 | 0.01 0.00 0.03 | 0.01 0.00 | 2.78 2.79", "Hf4 | -0.17 0.13 4.24 | 0.00 0.00 -0.03 | 0.01 0.00 | 2.77 2.77"]}, "curves_in_HSE06": {"columns": "x | Q in u½Å | the cell's energy in eV above its own minimum, of Ta_Hf–N_i(+3) | of Ta_Hf–N_i(+2). Brackets mark a point that the curve leaves out, as one charge's electrons are changing their state there or before it, and a dash one that wasn't obtained.", "points": ["-1.07 | -3.85 | 2.605 | (3.855)", "-0.83 | -2.97 | 1.425 | (2.894)", "-0.59 | -2.13 | 0.651 | 2.349", "-0.33 | -1.20 | 0.179 | 2.061", "0.00 | 0.00 | 0.000 | 1.751", "0.25 | 0.90 | 0.079 | 1.298", "0.50 | 1.80 | 0.326 | 0.709", "0.75 | 2.70 | 0.799 | 0.206", "1.00 | 3.60 | 1.540 | 0.000", "1.21 | 4.36 | (2.333) | 0.176", "1.39 | 4.99 | – | 0.612", "1.58 | 5.69 | – | 1.405", "1.78 | 6.41 | – | 2.598"]}, "host_crystal": {"primitive_cell_Å": ["5.1136 0.0000 -0.0068", "0.0000 5.1816 0.0000", "-0.8647 0.0000 5.2237"], "supercell_matrix": [[-1, 2, -1], [1, 2, 1], [2, -1, -1]], "nearest_image_Å": 12.4, "means_over_directions_in_r²SCAN": {"optical_permittivity": 4.55, "static_permittivity": 17.6, "mean_longitudinal_optical_phonon_meV": 83}, "masses_of_one_band_and_valley_in_HSE06": {"electron": {"density_of_states": 1.6, "harmonic_mean": 1.3}, "hole": {"density_of_states": 3.1, "harmonic_mean": 2.7}}}, "notes_on_the_results": {"notes_with_values_in_HSE06_unless_they_name_another_method": ["In the search for starts this pair at +3 and +2 lay above its separated parts at every Fermi level, so there it isn't bound, and would last only while they can't move.", "When the lowest Ta_Hf–N_i(+3) was given an electron, it relaxed to a state 0.67 eV above the lowest Ta_Hf–N_i(+2).", "In HSE06, DD-r²SCAN, HISS and r²SCAN the level stops moving along the line before it reaches the conduction band. An excited state, which an extended curve may follow, or other motions could still take it there, so this doesn't show that electrons are captured slowly."]}, "run_times": ["HSE06 relaxation and search for lower electronic states in our DFT code, 4 runs (145 atoms): 30 to 42 s each on one H100.", "HSE06 in our DFT code: both charges' relaxations, the points of both curves, and the searches for lower electronic states (145 atoms): 214 s on one H100.", "HSE06 relaxation of the perfect supercell, and band edges in the primitive cell, in our DFT code (144 atoms): 19 s on one H200.", "HSE06 electron–phonon couplings with the band edges in our DFT code (145 atoms): 193 s on one H100.", "DD-r²SCAN in our DFT code: both charges' relaxations, the points of both curves, and the searches for lower electronic states (145 atoms): 282 s on one H100.", "DD-r²SCAN relaxation of the perfect supercell, and band edges in the primitive cell, in our DFT code (144 atoms): 17 s on one H200.", "HISS in our DFT code: both charges' relaxations, the points of both curves, and the searches for lower electronic states (145 atoms): 333 s on one H100.", "HISS relaxation of the perfect supercell, and band edges in the primitive cell, in our DFT code (144 atoms): 49 s on one H200.", "r²SCAN in our DFT code: both charges' relaxations, the points of both curves, and the searches for lower electronic states (145 atoms): 1,198 s on 32 vCPUs (Intel Xeon 6975P-C).", "r²SCAN relaxation of the perfect supercell, and band edges in the primitive cell, in our DFT code (144 atoms): 20 s on 32 vCPUs (AMD EPYC)."]}